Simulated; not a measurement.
{"formula": "Zr3SnO8", "space_group": "I-42m", "property": "elastic stiffness", "method": {"name": "r²SCAN, from the stresses under small strains with the atoms relaxed, at 0 K", "program": "dft", "known_error": "In our tests of r²SCAN on semiconductors and insulators without moments, the bulk modulus was typically 6% from the measured one (167 crystals), and the shear modulus 4%, mostly too high (57)."}, "notes": ["The values leave out spin–orbit coupling.", "The remaining notes are on the crystal's structure and ground state.", "The gap in r²SCAN is typically 20 to 30% too narrow, by our tests."], "caution": "Some of these results are doubtful; see the notes after them.", "structure": {"cell": {"a": 5.094, "c": 10.541}, "sites": [["Zr", "2a", 0, 0, 0], ["Zr", "4d", 0, 0.5, 0.25], ["Sn", "2b", 0, 0, 0.5], ["O", "8i", 0.2197, 0.2197, 0.1557], ["O", "8i", 0.2358, 0.2358, 0.4041]], "relaxed_in": "r²SCAN", "starting_structure": "a calculated one from the Alexandria database"}, "values": {"bulk_modulus_GPa": null, "shear_modulus_GPa": null, "young_modulus_GPa": null, "poisson_ratio": null, "elastically_stable": null, "elastic_constants_GPa": null, "density_g_per_cm3": 6.32}, "ground_state": {"method": "r²SCAN", "program": "dft", "energy_above_hull_meV_per_atom": 54, "magnetic_order": "none"}, "notes_on_the_results": {"notes": ["A strain of about 1% moves atoms by up to 0.17 Å, too far for the stresses to be taken as linear in it, so there are no reliable elastic constants. The crystal is very soft along that motion, or unstable. Atoms of the site Sn move furthest, one of them roughly along c, under the strain ε₃ = +1%, ε₆ = −1.5% (x along a and y in the plane of a and b).", "A linear fit to the stresses all the same gives, in GPa, C₁₁ = 432, C₁₂ = 139, C₁₃ = 86.5, C₃₃ = 289, C₄₄ = 28.6, C₆₆ = −119 (atoms relaxed under strains of about 1%, x along a and y in the plane of a and b). By those the crystal would be mechanically unstable. These numbers may be far off, and don't count as results."]}, "run_times": {"this_property": ["r²SCAN relaxation in a fixed cell for the elastic constants, 2 runs (12 atoms, 128 k-points, 6 steps): 14 s each on 16 vCPUs (AMD EPYC).", "r²SCAN relaxation in a fixed cell for the elastic constants, 2 runs (12 atoms, 128 k-points, 7 steps): 36 to 45 s each on 4 vCPUs (AMD EPYC).", "Together these used 13 vCPU-minutes."]}}